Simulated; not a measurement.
{"formula": "Na2TlIn6", "space_group": "R-3m", "property": "Bader charges", "method": {"name": "r²SCAN, with Bader's analysis of the density", "program": "our DFT code", "known_error": "In our tests on over 100 crystals, our DFT code's and VASP's mean charges of an element differed by 0.01 e in the median, and by about 0.3 e at most, in perchlorates, where our DFT code's match a calculation with all the electrons."}, "notes": ["A Bader charge is not an oxidation state: in a salt it's usually smaller, and in an alloy it also counts how the atoms share the space.", "Our own script averages the atoms' charges, and gives any maximum of the density on a bond between two like atoms of a non-metal or metalloid to those atoms.", "Electrons between the atoms, as in an electride, count as an atom's unless the density has a maximum there.", "The values leave out spin–orbit coupling."], "values": {"mean_charges_e": {"Na": 0.81, "Tl": -0.06, "In": -0.26}, "mean_basin_volumes_Å3": {"Na": 10.1, "Tl": 29.5, "In": 31.8}}, "structure": {"cell": {"a": 8.933, "c": 10.452}, "sites": [["Na", "6c", 0, 0, 0.3301], ["Tl", "3a", 0, 0, 0], ["In", "18g", 0.3328, 0, 0.5]], "relaxed_in": "r²SCAN", "starting_structure": "a calculated one from the Alexandria database"}, "ground_state": {"method": "r²SCAN", "program": "our DFT code", "energy_above_hull_meV_per_atom": 36, "magnetic_order": "none"}, "run_times": {"this_property": ["Our DFT code, r²SCAN single point with Bader charges (9 atoms, 500 k-points): 16 s on 4 vCPUs (AMD EPYC)."]}}